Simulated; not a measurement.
{"step": "CCCHC(C)O* → CCCHCC* + O*", "face": "θ-CuAl₂(101)", "about": "Part of a network of reactions for the thermal atomic layer deposition of CuAl2 on itself. The slab was cut from the crystal at rev-vdW-DF2's lattice (a = 6.044, c = 4.870 Å), and is 6.3 Å thick, with its lowest 42% of atoms held and Al and Cu outermost. In rev-vdW-DF2 its surface energy is 20% above that of the lowest face that was tried, (001), at chemical potentials midway between those of the film's equilibria with its two neighbouring solids. In rev-vdW-DF2's tests of this slab with Cl, CO and an adatom, a finer k-mesh than the energies' moved an energy of adsorption by up to 0.03 eV (2.5%), a wider cell (where the site was the same) by 0.01 eV (1.1%), and more held layers by 0.11 eV (10.4%), where the percentages are of those energies' mean size. By rev-vdW-DF2's static energies this ending would take up more Al even at the film's Al-poor limit, so a lone fragment here binds to a face that would probably be partly covered. The film is taken to be this form of the crystal, though it may grow in another, or be amorphous.", "method": "Plane-wave PAW DFT in our DFT code. rev-vdW-DF2 made the structures and vibrations, from starts that learned potentials proposed, and r²SCAN+rVV10, optB88-vdW and RPBE are single points on those structures. optB88-vdW is close kin to rev-vdW-DF2, so their agreement shows little, and RPBE has no dispersion, so it binds large fragments too weakly. A star marks what is adsorbed. Each fragment is alone in its cell on a clean face, where a film that grows is crowded and rough. Energies are electronic, with no zero-point energy unless they say so. The slab is Al48Cu24, with its lowest 30 atoms held, in a cell of 1.41 nm² by 22.5 Å, with a dipole correction. Its k-mesh is 2×2 shifted for structures and 3×3 shifted for energies, which are extrapolated from a Gaussian smearing of 0.2 eV. Each energy had a search for lower electronic states. rev-vdW-DF2's also tested for a magnet, and the other methods have spin only where it found one. Wavenumbers are with the slab held still, so by the reduced mass the stretch of a bond to one of its atoms is too low, by up to about half where that atom is much the lighter. Reactants and products are each at their lowest found, and apart, from runs that aren't among those timed here. Atoms count as bonded within 1.22 times the sum of their covalent radii plus 0.1 Å, and hollows of different stacking aren't told apart.", "search": "The learned potential PET-MAD began 18 scans and 40 guesses with the bonds half made, and refined the lowest, which it also tried at 24 other places. Another learned potential climbed from 32 copies of the lowest tops. DFT tried 3 of the lowest paths, and a lower one may exist. Moves between sites and conformers are taken to be faster than the step. One calculator jumped between all these structures, which is the likely cause of any warning on its trajectory's energy.", "known_errors": ["Against 15 barriers of small molecules on Ru, Rh, Ir and NiAl, derived from measurements (three are those of functionals that match molecular beams, one of them RPBE), the mean absolute error was 0.41 eV (46% of the mean size) in rev-vdW-DF2, 0.50 (55%) in r²SCAN+rVV10, 0.35 (39%) in optB88-vdW and 0.16 (18%) in RPBE. On average rev-vdW-DF2 put the 7 from the gas 0.56 eV (77%) too low, the 5 splittings on the surface 0.29 eV (31%) too low and the 3 recombinations 0.28 eV (22%) too high. In rev-vdW-DF2, 29 differences between them of over 0.2 eV (0.87 on average) were 58% off, and 86% had the right sign. So rev-vdW-DF2 missed our pass mark (0.2 eV and 25%, with differences under 50% off and 85% right in sign). RPBE met it. Trends between faces are barely tested. No measured case had a halogen, a precursor or a large ligand, or was on Mo or a silicide.", "A random 162 steps were searched again on PET-MAD alone, about three times as hard and from another seed. In rev-vdW-DF2 its top was over 0.1 eV lower (about 14% of a typical barrier) in 24, and that much higher in 11. Only 10 of the lower ones were converged saddles that lead to the products, and those were at most 0.5 eV lower.", "As a test of the program alone, VASP made r²SCAN+rVV10 single points on the same structures for 1099 steps of smaller fragments without spin. Its barriers differed from our DFT code's by a mean 0.004 eV (0.6% of their mean size), and by at most 0.03."], "outcome": "The top is a saddle that was converged on DFT's forces, with a negative curvature along its mode. DFT relaxations from its two sides gave the structures before and after it. Those could stop at 0.05 eV/Å, so either may be a shelf and no true minimum.", "top_above_the_reactants_eV": {"rev-vdW-DF2": 1.23, "r²SCAN+rVV10": 1.2, "optB88-vdW": 1.28, "RPBE": 1.44, "range": "0.24 eV, 19% of their mean size (0.08 eV without RPBE)"}, "reaction_energy_eV": {"rev-vdW-DF2": -0.78, "r²SCAN+rVV10": -0.78, "optB88-vdW": -0.88, "RPBE": -0.38, "range": "0.50 eV, 71% of their mean size (0.10 eV without RPBE)", "signs": "agree"}, "rates": {"about": "By transition-state theory, at kT/h over the highest in free energy of the top and the two sides, with no tunnelling, diffusion or count of equivalent paths. Where two fragments meet, a constant is per site, and is to be multiplied by both coverages. The adsorbate's atoms vibrate harmonically on a rigid slab, with imaginary modes and those under 50 cm⁻¹ raised to that, which understates the entropy of what is loosely bound.", "°C": [200, 300, 400], "forward": {"rev-vdW-DF2_zero_point_change_to_the_top_eV": -0.08, "rev-vdW-DF2_prefactor_over_the_top_at_300_°C_per_s": "7.7e+12", "log10_rate_constant_per_s": {"rev-vdW-DF2": [0.5, 2.8, 4.3], "r²SCAN+rVV10": [0.9, 3.0, 4.6], "optB88-vdW": [0.0, 2.3, 3.9], "RPBE": [-1.7, 0.9, 2.8], "range": [2.6, 2.1, 1.8], "range_without_RPBE": [0.9, 0.7, 0.7]}}, "backward": {"rev-vdW-DF2_zero_point_change_to_the_top_eV": -0.02, "rev-vdW-DF2_prefactor_over_the_top_at_300_°C_per_s": "7.4e+12", "log10_rate_constant_per_s": {"rev-vdW-DF2": [-8.3, -4.6, -2.0], "r²SCAN+rVV10": [-8.1, -4.4, -1.8], "optB88-vdW": [-9.9, -5.9, -3.1], "RPBE": [-6.4, -3.0, -0.6], "range": [3.5, 2.9, 2.5], "range_without_RPBE": [1.8, 1.5, 1.3]}}}, "in_rev-vdW-DF2": {"apart": {"CCCHC(C)O*": "C to 1 Al and 1 Cu; C to 1 Al; C to 3 Al; O to 1 Al", "CCCHCC*": "C to 2 Al and 1 Cu; C to 1 Al and 1 Cu; C to 3 Al", "O*": "O to 3 Al"}, "along_the_path": {"before": {"eV_against_the_top_on_the_structures_mesh": -0.05, "parting_C5–O7_Å": 1.46, "bonded": "C to 2 Al and 1 Cu; C to 1 Al; C to 1 Cu; C to 1 Al and 1 Cu; O to 3 Al"}, "top": {"eV_against_the_top_on_the_structures_mesh": 0.0, "parting_C5–O7_Å": 1.65, "bonded": "C to 2 Al and 1 Cu (×2); C to 1 Cu; O to 3 Al"}, "after": {"eV_against_the_top_on_the_structures_mesh": -1.36, "parting_C5–O7_Å": 2.7, "bonded": "C to 2 Al and 1 Cu (×2); C to 1 Al; O to 3 Al"}}, "at_the_top": {"bonds_to_the_slab_Å": {"C1–Cu(s)": [1.98], "C1–Al(s)": [2.12, 2.31], "C3–Cu(s)": [2.3], "C6–Cu(s)": [1.95], "C6–Al(s)": [1.97, 2.54], "O7–Al(s)": [1.88, 1.98, 2.03]}, "own_bonds_Å": {"C1–C2": 1.27, "C2–C3": 1.4, "C3–H4": 1.09, "C3–C5": 1.44, "C5–C6": 1.33, "C5–O7": 1.65}, "bader_charge_e": -3.57, "bader_charges_e": {"C1": -0.78, "C2": -0.4, "C3": -0.03, "H4": 0.08, "C5": -0.02, "C6": -0.93, "O7": -1.5}, "work_function_eV": {"clean": 4.6, "with_it": 4.5}, "d_band_centre_of_the_bonded_atoms_when_clean_eV": -3.3, "largest_move_of_a_slab_atom_Å": 1.15, "wavenumbers_cm-1": "383i 144 203 221 239 300 315 374 404 430 481 532 582 636 742 971 1064 1261 1524 1845 3061", "structure_Å": "C1 0.00 0.00 0.98; C2 0.56 1.07 1.38; C3 1.10 2.36 1.49; H4 1.66 2.63 2.39; C5 0.39 3.43 0.85; C6 0.31 4.76 0.82; O7 -0.56 2.72 -0.29; Al(s) 1.57 -0.03 -0.72; Cu(s) -0.45 -1.54 -0.17; Al(s) -1.57 0.97 -0.07; Cu(s) 2.64 2.27 -0.22; Al(s) -1.82 4.11 -0.41; Cu(s) -0.47 6.17 -0.28; Al(s) 2.02 5.20 -0.05; Al(s) 0.58 2.32 -1.86"}}, "notes_on_the_results": {"doubts": ["The top moves an atom of the slab by 1.15 Å, so it doesn't simply lie on the face as that was cut."]}, "run_times": ["a search for a fragment's poses with the learned potential PET-MAD (79 atoms): 731 s on 16 vCPUs (AMD EPYC).", "a search for a step's saddles with the learned potential PET-MAD (79 atoms): 522 s on 16 vCPUs (AMD EPYC).", "rev-vdW-DF2 search for a saddle and its ends in our DFT code, with the learned potential PET-MAD choosing the steps, 2 runs (79 atoms): 523 to 558 s each on 16 vCPUs (AMD EPYC, Intel Xeon).", "rev-vdW-DF2 relaxation of a slab in our DFT code (72 atoms): 53 s on 16 vCPUs (Intel Xeon).", "rev-vdW-DF2 single point on a slab in our DFT code, with a search for lower electronic states, 3 runs (72 to 79 atoms): 18 to 740 s each on 16 vCPUs (AMD EPYC, Intel Xeon).", "r²SCAN+rVV10 single point on a slab in our DFT code, with a search for lower electronic states, 2 runs (72 to 79 atoms): 152 to 277 s each on 16 vCPUs (Intel Xeon).", "optB88-vdW single point on a slab in our DFT code, with a search for lower electronic states, 2 runs (72 to 79 atoms): 28 to 39 s each on 16 vCPUs (AMD EPYC).", "RPBE single point on a slab in our DFT code, with a search for lower electronic states, 2 runs (72 to 79 atoms): 21 to 52 s each on 16 vCPUs (AMD EPYC).", "searches for saddles and their ends with a learned potential, and not DFT (79 atoms): 22 s on one shared H100.", "rev-vdW-DF2 force constants of an adsorbate by finite differences in our DFT code, 2 runs (79 atoms): 475 to 924 s each on 16 vCPUs (Intel Xeon)."]}